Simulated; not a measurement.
{"formula": "C11H11F3N2O3S", "space_group": "P-1", "property": "electric field gradients and quadrupole couplings", "method": {"name": "r²SCAN+rVV10", "program": "dft", "known_error": "In our tests on 74 crystals, 83 quadrupole couplings of various elements lay typically 10% from the measured ones, and within 25% four times in five, though small ones can be far off."}, "notes": ["The gradients are for atoms at rest. Vzz is the tensor's principal value of largest size. A coupling is the size of eQVzz/h, for the isotope's tabulated quadrupole moment Q (Stone, IAEA, INDC(NDS)-0833, 2021). A site's number counts its element's sites in the structure's order.", "Our tests had no ²H, and no ¹⁴N in a molecule. Where water or a CH₃, NH₃ or NH₄ group turns, a measured coupling is an average, and can be far smaller.", "The remaining notes are on the crystal's structure and ground state.", "In a crystal of molecules, the gap in r²SCAN+rVV10 was typically 35 to 45% narrower than by G₀W₀ in our tests."], "values": {"sites": {"C1": {"Vzz_1e21_V_per_m2": 4.74, "asymmetry": 0.57}, "C2": {"Vzz_1e21_V_per_m2": -2.52, "asymmetry": 0.06}, "C3": {"Vzz_1e21_V_per_m2": -3.05, "asymmetry": 0.02}, "C4": {"Vzz_1e21_V_per_m2": 3.59, "asymmetry": 0.34}, "C5": {"Vzz_1e21_V_per_m2": -1.82, "asymmetry": 0.72}, "C6": {"Vzz_1e21_V_per_m2": 2.11, "asymmetry": 0.29}, "C7": {"Vzz_1e21_V_per_m2": 2.38, "asymmetry": 0.21}, "C8": {"Vzz_1e21_V_per_m2": 0.68, "asymmetry": 0.13}, "C9": {"Vzz_1e21_V_per_m2": 2.13, "asymmetry": 0.18}, "C10": {"Vzz_1e21_V_per_m2": -2.43, "asymmetry": 0.42}, "C11": {"Vzz_1e21_V_per_m2": 0.99, "asymmetry": 0.62}, "H1": {"Vzz_1e21_V_per_m2": 2.79, "asymmetry": 0.03, "isotope": "2H", "quadrupole_coupling_size_MHz": 0.193, "highest_NQR_line_MHz": 0.146}, "H2": {"Vzz_1e21_V_per_m2": 2.73, "asymmetry": 0.08, "isotope": "2H", "quadrupole_coupling_size_MHz": 0.189, "highest_NQR_line_MHz": 0.145}, "H3": {"Vzz_1e21_V_per_m2": 2.79, "asymmetry": 0.03, "isotope": "2H", "quadrupole_coupling_size_MHz": 0.193, "highest_NQR_line_MHz": 0.146}, "H4": {"Vzz_1e21_V_per_m2": 2.74, "asymmetry": 0.03, "isotope": "2H", "quadrupole_coupling_size_MHz": 0.189, "highest_NQR_line_MHz": 0.143}, "H5": {"Vzz_1e21_V_per_m2": 2.49, "asymmetry": 0.07, "isotope": "2H", "quadrupole_coupling_size_MHz": 0.172, "highest_NQR_line_MHz": 0.132}, "H6": {"Vzz_1e21_V_per_m2": 2.78, "asymmetry": 0.03, "isotope": "2H", "quadrupole_coupling_size_MHz": 0.192, "highest_NQR_line_MHz": 0.146}, "H7": {"Vzz_1e21_V_per_m2": 2.85, "asymmetry": 0.08, "isotope": "2H", "quadrupole_coupling_size_MHz": 0.197, "highest_NQR_line_MHz": 0.152}, "H8": {"Vzz_1e21_V_per_m2": 2.81, "asymmetry": 0.03, "isotope": "2H", "quadrupole_coupling_size_MHz": 0.194, "highest_NQR_line_MHz": 0.147}, "H9": {"Vzz_1e21_V_per_m2": 2.73, "asymmetry": 0.08, "isotope": "2H", "quadrupole_coupling_size_MHz": 0.189, "highest_NQR_line_MHz": 0.145}, "H10": {"Vzz_1e21_V_per_m2": 2.89, "asymmetry": 0.07, "isotope": "2H", "quadrupole_coupling_size_MHz": 0.2, "highest_NQR_line_MHz": 0.153}, "H11": {"Vzz_1e21_V_per_m2": 2.84, "asymmetry": 0.03, "isotope": "2H", "quadrupole_coupling_size_MHz": 0.196, "highest_NQR_line_MHz": 0.149}, "O1": {"Vzz_1e21_V_per_m2": 16.6, "asymmetry": 0.76, "isotope": "17O", "quadrupole_coupling_size_MHz": 10.3, "highest_NQR_line_MHz": 2.84}, "O2": {"Vzz_1e21_V_per_m2": 11.1, "asymmetry": 0.11, "isotope": "17O", "quadrupole_coupling_size_MHz": 6.89, "highest_NQR_line_MHz": 2.06}, "O3": {"Vzz_1e21_V_per_m2": 10.8, "asymmetry": 0.13, "isotope": "17O", "quadrupole_coupling_size_MHz": 6.67, "highest_NQR_line_MHz": 1.99}, "N1": {"Vzz_1e21_V_per_m2": -6.39, "asymmetry": 0.05, "Vzz_axis": "at 88° to its shortest bond (to C)", "isotope": "14N", "quadrupole_coupling_size_MHz": 3.16, "highest_NQR_line_MHz": 2.41}, "N2": {"Vzz_1e21_V_per_m2": -7.01, "asymmetry": 0.34, "Vzz_axis": "at 51° to its shortest bond (to C)", "isotope": "14N", "quadrupole_coupling_size_MHz": 3.47, "highest_NQR_line_MHz": 2.9}, "S": {"Vzz_1e21_V_per_m2": 6.14, "asymmetry": 0.63, "isotope": "33S", "quadrupole_coupling_size_MHz": 10.3, "highest_NQR_line_MHz": 5.48}, "F1": {"Vzz_1e21_V_per_m2": 27.5, "asymmetry": 0.03}, "F2": {"Vzz_1e21_V_per_m2": 27.6, "asymmetry": 0.03}, "F3": {"Vzz_1e21_V_per_m2": 27.7, "asymmetry": 0.03}}}, "structure": {"cell": {"a": 6.096, "b": 8.805, "c": 12.302, "alpha": 102.95, "beta": 101.46, "gamma": 95.91}, "sites": [["C", "2i", 0.0212, 0.3574, 0.3228], ["C", "2i", 0.0204, 0.7226, 0.4822], ["C", "2i", 0.1577, 0.8059, 0.965], ["C", "2i", 0.1606, 0.7924, 0.3179], ["C", "2i", 0.1953, 0.3368, 0.5058], ["C", "2i", 0.1926, 0.704, 0.6681], ["C", "2i", 0.2184, 0.3796, 0.4059], ["C", "2i", 0.2205, 0.9706, 0.3456], ["C", "2i", 0.2159, 0.7452, 0.5679], ["C", "2i", 0.2415, 0.3011, 0.6752], ["C", "2i", 0.3415, 0.2961, 0.7941], ["H", "2i", 0.0743, 0.0255, 0.3167], ["H", "2i", 0.0993, 0.7422, 0.2259], ["H", "2i", 0.2822, 0.0198, 0.4379], ["H", "2i", 0.271, 0.3741, 0.8562], ["H", "2i", 0.3078, 0.7384, 0.3465], ["H", "2i", 0.3089, 0.1771, 0.8063], ["H", "2i", 0.3393, 0.7144, 0.7369], ["H", "2i", 0.3525, 0.0032, 0.303], ["H", "2i", 0.3772, 0.4345, 0.3947], ["H", "2i", 0.3808, 0.7874, 0.5563], ["H", "2i", 0.5233, 0.3346, 0.8137], ["O", "2i", 0.0329, 0.4152, 0.2241], ["O", "2i", 0.1793, 0.4219, 0.0576], ["O", "2i", 0.26, 0.2086, 0.1567], ["N", "2i", 0.0148, 0.2573, 0.6272], ["N", "2i", 0.3554, 0.3489, 0.605], ["S", "2i", 0.1161, 0.3148, 0.1212], ["F", "2i", 0.1314, 0.8688, 0.0696], ["F", "2i", 0.2172, 0.9209, 0.9176], ["F", "2i", 0.3192, 0.7161, 0.972]], "relaxed_in": "r²SCAN+rVV10", "starting_structure": "a measured one from the Crystallography Open Database"}, "ground_state": {"method": "r²SCAN+rVV10", "program": "dft", "energy_above_hull_meV_per_atom": 301, "magnetic_order": "none"}, "notes_on_the_results": {"notes": ["By Löwdin's projections, N1's p orbital along the axis of Vzz holds 1.51 electrons, and the two across it 1.19 each on average; N2's p orbital along the axis of Vzz holds 1.56 electrons, and the two across it 1.20 each on average. These counts move charge from anions to cations, so they compare only between sites with like neighbours, and to about 0.03 electron. In our tests such counts followed large changes of a gradient, but not always those of about 10%.", "The remaining notes are on the crystal's structure and ground state.", "Its volume ends 6% smaller than in the measured structure from which it began. The calculation leaves out thermal and zero-point expansion."]}, "run_times": {"this_property": ["r²SCAN+rVV10 single point with electric field gradients (62 atoms, 72 k-points): 37 s on 16 vCPUs (Intel Xeon).", "r²SCAN+rVV10 single point (62 atoms, 72 k-points): 76 s on 16 vCPUs (Intel Xeon).", "Together these used 30 vCPU-minutes."]}}